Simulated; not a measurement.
{"material": "Co(0001) on TiC(001) (rock salt structure)", "family": "metal films on conducting carbides and nitrides", "design": {"metal": "Co(0001)", "substrate": "TiC(001)"}, "interface": "Co(0001) on TiC(001) (rock salt structure)", "metal_structure": "hcp", "model": "A clean film on a clean face, at 0 K. It is strained to a common cell with at least six of its atoms to a layer, and never to a smaller one or a multiple of that, even where the two lattices match, so it usually meets the face at many different sites. The work of adhesion is the work to part them, or twice the metal's surface energy if that is less. The contact angle follows from it by the Young–Dupré equation.", "method": "r²SCAN+rVV10 with PAW at 450 eV, in the DFT code. The learned potential PET-MAD searched for the face's reconstruction and the film's placing, and DFT relaxed the lowest that it found, with the ceramic's lower half held and the film's outer layers rigid. There is no dipole correction. Each material's crystal and surface energy, and an insulator's band edges, were calculated once beforehand, and aren't among this design's timed runs.", "check_against_measurements": {"summary": "The work of adhesion was compared with published wetting, mostly read at second hand (Samsonov 1980, Xiao 1996, Nicholas 1998, Frage 2002, and others). Nearly all is of liquid drops, whose works were divided by 0.78, the median ratio of the liquids' measured tensions to the calculated surface energies. Only six pairs on these crystals were scored, too few for a verdict. Changes between Ag, Cu, Co and Ni on TiN were 0.89 J/m² off, against 1.68 for predicting none. The one change of substrate was 2.7 J/m² off, against a single doubtful angle for Co on ZrN, so the least change is supported only for a change of metal. On TiN and TiC, Ag, Cu, Co and Sn came out 0.5 to 1.2 J/m² too high. Pairs that reacted in the laboratory or were disputed were left out, though some are allowed here, such as Co on TiC. The angle was not scored, and the height is unchecked. Those six are all on the rock salt structure. Two that were found later, Cu on Mo₂C and Ag on Ti₂SnC, were missed by 0.1 and 0.2 J/m². The second was calculated to wet fully, so its value is just twice silver's surface energy. The other structures are unchecked, as are films of Sb, Bi and compounds.", "properties": {"work of adhesion": {"bar": "missed, with an error in a change of 1.30 J/m² where at most 0.45 was allowed, on 4 independent changes where 8 were needed", "least_change_taken_as_resolved": "1.5 J/m²"}}}, "warnings": ["The pair was screened for reactions by a potential with no spin, which can miss this metal's."], "work_of_adhesion_J_per_m2": 3.33, "work_to_part_J_per_m2": 3.33, "work_to_part_before_sides_relax_J_per_m2": 3.89, "work_to_part_by_PET_MAD_J_per_m2": 3.99, "given_back_as_sides_relax_J_per_m2": {"film": 0.2, "ceramic": 0.37}, "contact_angle_degrees": 72, "metal_surface_energy_J_per_m2": 2.55, "ceramic_surface_energy_mean_of_both_faces_J_per_m2": 2.1, "first_layer_above_highest_ceramic_atom_angstrom": 1.78, "first_layer_to_nearest_ceramic_atom": {"Co–C": {"least_angstrom": 2.12, "mean_angstrom": 2.18, "film_atoms": 9, "film_atoms_near_the_least": 9, "near_means_within_angstrom": 0.35}, "Co–Ti": {"least_angstrom": 2.5, "mean_angstrom": 2.52, "film_atoms": 9, "film_atoms_near_the_least": 9, "near_means_within_angstrom": 0.35}}, "in_the_top_angstrom_of_a_cell_of_the_bare_face": "1 C and 1 Ti", "area_angstrom2": 46.7, "film_principal_strains": [0.0122, -0.026], "angle_as_laid_between_film_shortest_in_plane_bond_and_face_shortest_repeat_degrees": 15.9, "k_mesh": [6, 3, 1], "structure_relaxed_by_PET_MAD": {"cell_angstrom": [[3.055, 3.055, 0.0], [-6.111, 9.166, 0.0], [0.0, 0.0, 25.341]], "elements": ["C", "C", "C", "C", "C", "Ti", "Ti", "Ti", "Ti", "Ti", "C", "C", "C", "C", "C", "Ti", "Ti", "Ti", "Ti", "Ti", "C", "C", "C", "C", "C", "Ti", "Ti", "Ti", "Ti", "Ti", "C", "C", "C", "C", "C", "Ti", "Ti", "Ti", "Ti", "Ti", "Co", "Co", "Co", "Co", "Co", "Co", "Co", "Co", "Co", "Co", "Co", "Co", "Co", "Co", "Co", "Co", "Co", "Co", "Co", "Co", "Co", "Co", "Co", "Co", "Co", "Co", "Co", "Co", "Co", "Co", "Co", "Co", "Co", "Co", "Co", "Co"], "positions_angstrom": [[-1.527, 7.637, 5.5], [-4.583, 7.637, 5.5], [-4.583, 10.692, 5.5], [1.528, 4.582, 5.5], [-1.527, 4.582, 5.5], [-3.055, 6.11, 5.599], [-3.055, 9.166, 5.599], [-6.11, 9.166, 5.599], [0.0, 3.055, 5.599], [0.0, 6.11, 5.599], [-3.055, 6.111, 7.687], [-3.055, 9.166, 7.687], [0.0, 0.0, 7.687], [-0.0, 3.055, 7.687], [-0.0, 6.111, 7.687], [-1.528, 7.638, 7.687], [-4.583, 7.638, 7.687], [1.528, 1.528, 7.687], [1.528, 4.583, 7.687], [-1.528, 4.583, 7.687], [-1.529, 7.642, 9.835], [-4.587, 7.632, 9.835], [1.533, 1.525, 9.835], [1.53, 4.583, 9.843], [-1.526, 4.584, 9.843], [-3.052, 6.117, 9.82], [-3.063, 9.16, 9.782], [0.006, 0.004, 9.818], [0.0, 3.06, 9.824], [0.004, 6.112, 9.824], [-3.045, 6.148, 12.256], [-3.112, 9.109, 12.437], [0.04, 0.009, 12.258], [0.011, 3.055, 12.243], [0.001, 6.119, 12.245], [-1.491, 7.635, 11.878], [-4.611, 7.609, 11.878], [-4.584, 10.728, 11.878], [1.535, 4.583, 11.897], [-1.526, 4.588, 11.898], [-3.178, 14.085, 13.9], [-3.898, 11.77, 13.971], [-1.589, 12.296, 13.81], [-5.023, 15.568, 13.944], [-2.759, 16.359, 13.945], [-6.558, 17.484, 13.97], [-4.241, 18.205, 13.903], [-8.424, 19.067, 14.031], [-6.034, 19.792, 13.811], [-3.644, 15.345, 15.917], [-4.32, 13.026, 15.901], [-1.913, 13.672, 15.895], [-5.301, 17.063, 15.901], [-6.037, 14.684, 15.917], [-7.018, 18.765, 15.906], [-4.655, 19.47, 15.895], [-2.618, 11.308, 15.905], [-6.384, 21.11, 15.914], [-3.31, 13.998, 17.838], [-3.989, 11.622, 17.838], [-1.613, 12.301, 17.838], [-5.008, 15.696, 17.838], [-2.631, 16.375, 17.838], [-6.705, 17.393, 17.838], [-4.329, 18.072, 17.838], [-8.403, 19.09, 17.838], [-6.026, 19.769, 17.838], [-3.65, 15.356, 19.842], [-4.329, 12.98, 19.842], [-1.952, 13.659, 19.842], [-5.347, 17.054, 19.842], [-6.026, 14.677, 19.842], [-7.045, 18.751, 19.842], [-4.668, 19.43, 19.842], [-2.631, 11.282, 19.842], [-6.366, 21.127, 19.842]]}, "structure_relaxed_by_DFT": {"cell_angstrom": [[3.055, 3.055, 0.0], [-6.111, 9.166, 0.0], [0.0, 0.0, 25.341]], "elements": ["C", "C", "C", "C", "C", "Ti", "Ti", "Ti", "Ti", "Ti", "C", "C", "C", "C", "C", "Ti", "Ti", "Ti", "Ti", "Ti", "C", "C", "C", "C", "C", "Ti", "Ti", "Ti", "Ti", "Ti", "C", "C", "C", "C", "C", "Ti", "Ti", "Ti", "Ti", "Ti", "Co", "Co", "Co", "Co", "Co", "Co", "Co", "Co", "Co", "Co", "Co", "Co", "Co", "Co", "Co", "Co", "Co", "Co", "Co", "Co", "Co", "Co", "Co", "Co", "Co", "Co", "Co", "Co", "Co", "Co", "Co", "Co", "Co", "Co", "Co", "Co"], "positions_angstrom": [[-1.527, 7.637, 5.5], [-4.583, 7.637, 5.5], [-4.583, 10.692, 5.5], [1.528, 4.582, 5.5], [-1.527, 4.582, 5.5], [-3.055, 6.11, 5.599], [-3.055, 9.166, 5.599], [-6.11, 9.166, 5.599], [0.0, 3.055, 5.599], [0.0, 6.11, 5.599], [-3.055, 6.111, 7.687], [-3.055, 9.166, 7.687], [0.0, 0.0, 7.687], [0.0, 3.055, 7.687], [0.0, 6.111, 7.687], [-1.528, 7.638, 7.687], [-4.583, 7.638, 7.687], [1.528, 1.528, 7.687], [1.528, 4.583, 7.687], [-1.528, 4.583, 7.687], [-1.527, 7.643, 9.836], [-4.584, 7.638, 9.845], [1.533, 1.528, 9.836], [1.528, 4.581, 9.833], [-1.529, 4.583, 9.832], [-3.054, 6.114, 9.808], [-3.056, 9.165, 9.805], [0.003, 0.001, 9.808], [0.0, 3.054, 9.808], [-0.001, 6.111, 9.808], [-3.024, 6.125, 12.225], [-3.076, 9.145, 12.264], [0.016, 0.032, 12.228], [-0.005, 3.053, 12.177], [-0.002, 6.106, 12.176], [-1.512, 7.647, 11.899], [-4.592, 7.628, 11.914], [-4.574, 10.709, 11.899], [1.514, 4.584, 11.895], [-1.527, 4.569, 11.894], [-3.22, 14.02, 13.969], [-3.889, 11.731, 14.098], [-1.601, 12.286, 13.961], [-5.063, 15.592, 14.072], [-2.732, 16.313, 14.076], [-6.592, 17.489, 14.097], [-4.301, 18.161, 13.972], [-8.478, 19.011, 14.157], [-6.039, 19.778, 13.961], [-3.618, 15.37, 16.059], [-4.302, 13.043, 16.032], [-1.893, 13.697, 16.009], [-5.28, 17.076, 16.031], [-6.008, 14.706, 16.057], [-7.0, 18.799, 16.055], [-4.627, 19.486, 16.009], [-2.579, 11.323, 16.055], [-6.341, 21.149, 16.09], [-3.301, 14.007, 18.093], [-3.98, 11.63, 18.093], [-1.603, 12.31, 18.093], [-4.998, 15.704, 18.093], [-2.622, 16.383, 18.093], [-6.695, 17.402, 18.093], [-4.319, 18.081, 18.093], [-8.393, 19.099, 18.093], [-6.016, 19.778, 18.093], [-3.64, 15.365, 20.096], [-4.319, 12.988, 20.096], [-1.943, 13.667, 20.096], [-5.337, 17.062, 20.096], [-6.016, 14.686, 20.096], [-7.035, 18.76, 20.096], [-4.658, 19.439, 20.096], [-2.622, 11.291, 20.096], [-6.356, 21.136, 20.096]]}, "notes_on_the_results": {"warnings": ["The ceramic's top, from which the height is taken, is at its highest C, and 0.24 Å above the bare face's. Of the atoms in its outer 1 Å, 5 of 5 C have risen by 0.15 to 0.24 Å. The rest have kept their heights within 0.1 Å."]}, "run_times": ["search of a film's placings with PET-MAD (76 atoms): 69 s on 16 vCPUs (AMD EPYC).", "r²SCAN+rVV10 relaxation of a slab, 5 runs (36 to 76 atoms): 42 to 780 s each on 16 vCPUs (AMD EPYC, Intel Xeon)."]}